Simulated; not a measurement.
{"formula": "Ca3InN3", "space_group": "P6_3/m", "property": "orbital make-up of the electronic states", "method": {"name": "r²SCAN, with Löwdin's projections of the states", "program": "our DFT code", "known_error": "In our tests on 61 crystals, our DFT code and VASP agreed within 0.05 eV on a centre and 1 point on a share nine times in ten, but another choice of orbitals often changes a share by 10 to 60% of itself, and typically moves a centre by 0.1 eV, or by 0.3 for an early metal's d and 0.7 for a metal's p."}, "notes": ["Our DFT code projects the states on free atoms' orbitals, made orthogonal by Löwdin's method, and our own script averages over energy, so counts and shares are approximate.", "A shell's centre is the mean energy of the middle 80% of its filled states, over all its element's atoms, and its marks are the means around their 10% and 90% points. Its count includes its share of the bonds, so a formally empty shell has one too.", "Energies are from the valence-band top, and states are counted down to −12 eV, or −17 for In 5s. A shell may have gaps between its marks, so its centre is a mean and needn't be a level. Weight in a distant band can pull a mark far out, and the centre too.", "The shares of the highest filled and the lowest empty state are means over any states that are degenerate with them. Those within 0.3 eV can differ, since a flatter band nearby can outweigh that state.", "The empty d shell of Ca is projected on for the shares, and not for the counts.", "The d shell of Ca is wide enough to take in part of the neighbours' states, so its weight in the filled states can be too high.", "These states are calculated without spin–orbit coupling, which would split In 5p."], "caution": "Some of these results are doubtful; see the notes after them.", "structure": {"cell": {"a": 7.42, "c": 5.047}, "sites": [["Ca", "6h", 0.3396, 0.0652, 0.25], ["In", "2c", "1/3", "2/3", 0.25], ["N", "6h", 0.0663, 0.6974, 0.25]], "relaxed_in": "r²SCAN", "starting_structure": "a calculated one from the Materials Project"}, "values": {"filled_shells": {"In 5s": {"electrons_per_atom": 1.0, "centre_eV": -5.9, "lower_mark_eV": -12.6, "upper_mark_eV": -4.2}, "In 5p": {"electrons_per_atom": 1.5, "centre_eV": -3.84, "lower_mark_eV": -11.9, "upper_mark_eV": -1.4}, "N 2p": {"electrons_per_atom": 4.6, "centre_eV": -1.2, "lower_mark_eV": -3.0, "upper_mark_eV": -0.4}}, "shares_within_0.3_eV_of_the_valence_band_top_percent": {"N 2p": 87, "Ca 3d": 9, "In 5p": 1, "the rest": 4}, "shares_within_0.3_eV_of_the_conduction_band_bottom_percent": {"N 2p": 21, "Ca 3d": 15, "In 5s": 5, "the rest": 60}, "shares_of_the_highest_filled_state_percent": {"N 2p": 91, "Ca 3d": 5, "In 5p": 1, "the rest": 3}, "shares_of_the_lowest_empty_state_percent": {"Ca 3d": 14, "N 2p": 14, "In 5s": 4, "the rest": 68}}, "ground_state": {"method": "r²SCAN", "program": "our DFT code", "energy_above_hull_meV_per_atom": 76, "magnetic_order": "none"}, "notes_on_the_results": {"notes": ["What a shell has below the lowest energy that is counted, as in the 2s bands of N, O and F, is left out, so its count can be short. That limit may run through a band here, so the marks and centres of In 5p may depend on it.", "The rest of the states lies in shells that aren't named, such as most elements' outer s, or in no orbital, as between the atoms. At the conduction-band bottom it is so large that the named shells are a poor description. Most metals' empty p shells aren't projected on, so their neighbours' counts and shares take in part of that weight.", "The remaining notes are on the crystal's structure and ground state.", "Another structure of this formula, one built by analogy with a form of Ca₃AlN₃, in space group P2_1/c, lies 19 meV per atom below the crystal.", "At its size, the gap in r²SCAN is typically 20 to 40% too narrow, by our tests, and can be under half the real one."]}, "run_times": {"this_property": ["Our DFT code, r²SCAN single point with density of states, 2 runs (14 atoms, 150 k-points, 891-point k-mesh for the density of states): 10 to 14 s each on 16 vCPUs (AMD EPYC).", "Of these, the runs added for the analysis of the shells (methods run: r²SCAN) used 2.7 vCPU-minutes.", "Of these, the runs added for the analysis of the band edges (methods run: r²SCAN) used 3.7 vCPU-minutes.", "A calculation may also rest on runs that weren't added for it."]}}